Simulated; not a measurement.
{"formula": "Zn3CoFe8O16", "space_group": "P-4m2", "property": "band gap and magnetic moments under pressure", "method": {"name": "r²SCAN+U (U = 2.3 eV on Co and 2.5 eV on Fe), from cells of slightly less and more volume with the shape and atoms relaxed, at 0 K", "program": "dft", "known_error": "In our tests of r²SCAN on nine mostly stiff crystals without moments, the gap's dE/d ln V was on average 1.0 eV from the measured one and its dE/dP 7 meV per GPa, though a soft crystal's error per GPa can be many times that, and those tests say nothing of a magnet's slopes."}, "notes": ["The remaining notes are on the crystal's structure and ground state.", "In our tests on oxides, the gap in r²SCAN with a U missed measured ones by 0.5 eV on average, and was about as often too wide as too narrow.", "r²SCAN+U can choose the wrong magnetic order, or give one to a crystal that really has none."], "structure": {"cell": {"a": 5.973, "c": 8.458}, "sites": [["Zn", "1a", 0, 0, 0], ["Zn", "2g", 0, 0.5, 0.2492], ["Co", "1c", 0.5, 0.5, 0.5], ["Fe", "4j", 0.2502, 0, 0.375], ["Fe", "4k", 0.2499, 0.5, 0.8746], ["O", "4j", 0.2309, 0, 0.6152], ["O", "4j", 0.2695, 0, 0.1349], ["O", "4k", 0.2305, 0.5, 0.6349], ["O", "4k", 0.27, 0.5, 0.1142]], "relaxed_in": "r²SCAN+U (U = 2.3 eV on Co and 2.5 eV on Fe)", "starting_structure": "a calculated one from the Materials Project"}, "values": {"gap_slope_with_pressure_meV_per_GPa": -17.9, "gap_slope_with_log_volume_eV": 3.3, "least_direct_gap_slope_with_log_volume_eV": null, "log_moment_slope_with_log_volume": 0.06, "hydrostatic_bulk_modulus_GPa": 184}, "ground_state": {"method": "r²SCAN+U", "program": "dft", "energy_above_hull_meV_per_atom": 3, "band_gap_eV": 1.28, "magnetic_order": "antiferromagnetic"}, "notes_on_the_results": {"notes": ["With 2% less and more volume (steps of 0.02 in ln V), and the shape and atoms relaxed, in the same magnetic order, the pressure changes by +3.85 and −3.53 GPa, which is a bulk modulus of 184 GPa. Each 1% of volume changes a by 0.34% and c by 0.33%.", "The r²SCAN+U gap changes by −67 meV when squeezed and by +65 meV when stretched, so dE/d ln V is 3.30 eV and dE/dP is −17.9 meV per GPa.", "The least direct gap is given no slope, since the cell folds the bands of a smaller one.", "The integral of the spin density's size, which is 1.48 μB per atom, changes by −0.13% when squeezed and by +0.12% when stretched, so d ln m/d ln V is 0.06."]}, "run_times": {"this_property": ["r²SCAN+U relaxation in a fixed cell, 5 runs (56 atoms, 100 k-points, spin-polarised): from 81 s (2 steps) to 2.3 min (4 steps) on 16 vCPUs (AMD EPYC), summing to 8.7 min.", "r²SCAN+U single point with band energies, 3 runs (56 atoms, 100 k-points, bands at 17 k-points, spin-polarised): 71 to 72 s each on 16 vCPUs (AMD EPYC), summing to 3.6 min.", "Together these used 3.3 vCPU-hours."]}}